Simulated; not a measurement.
{"formula": "RbSb2", "space_group": "C2/m", "property": "quasiparticle band gap", "method": {"name": "G₀W₀ from r²SCAN, without phonons or spin–orbit coupling, but for the values that name the coupling", "program": "dft", "known_error": "In our tests on 16 semiconductors with heavy atoms, none an oxide, G₀W₀ from r²SCAN missed the measured band gap by 0.2 eV on average without spin–orbit coupling, and by 0.13 with it."}, "notes": ["For the gap with spin–orbit coupling, each band edge is moved as the coupling moves it in r²SCAN.", "The DFT code gives the quasiparticle levels, and our own scripts extrapolate them in plane waves and k-points and interpolate them onto a denser mesh of k-points.", "Coordinates of k are in the reciprocal axes of the conventional cell."], "values": {"band_gap_eV": 1.16, "gap_type": "indirect", "valence_top_at": "zone-boundary point k = (1, 0, 0)", "conduction_bottom_at": "zone-boundary point k = (0, 0, 0.5)", "least_direct_gap_eV": 1.51, "least_direct_gap_at": "zone-boundary point k = (1, 0, 0)", "numerical_error_eV": 0.06, "quasiparticle_weight_at_valence_top": 0.75, "quasiparticle_weight_at_conduction_bottom": 0.77, "gap_between_the_same_states_in_r²SCAN_eV": 0.65, "gap_between_the_same_states_with_bare_exchange_eV": 5.1, "band_gap_with_spin_orbit_eV": 1.11, "least_direct_gap_with_spin_orbit_eV": 1.47}, "structure": {"cell": {"a": 13.911, "b": 4.166, "c": 8.592, "beta": 105.25}, "sites": [["Rb", "4i", 0.1637, 0, 0.1993], ["Sb", "4i", 0.0968, 0, 0.6093], ["Sb", "4i", 0.4331, 0, 0.1847]], "relaxed_in": "r²SCAN+rVV10", "starting_structure": "a calculated one from the Materials Project"}, "ground_state": {"method": "r²SCAN+rVV10", "program": "dft", "energy_above_hull_meV_per_atom": 0, "band_gap_eV": 0.62, "band_gap_with_spin_orbit_eV": 0.57, "magnetic_order": "none"}, "notes_on_the_results": {"notes": ["G₀W₀ starts from r²SCAN without rVV10, whose gap on this structure is 0.65 eV.", "On 72 k-points, with the screening and the empty bands cut off at 100 eV, G₀W₀'s gap is an unconverged 1.14 eV. Extrapolating the mesh, from 25 and 72 points, changes that by 0.00 eV. Extrapolating the basis, by runs with harder PAW files and cutoffs of up to 260 eV on a coarser mesh, and by a remainder that is fitted to higher cutoffs in small cells, changes it by +0.02 eV. The numerical error is about ±0.06 eV, mostly from the basis."]}, "run_times": {"this_property": ["G₀W₀@r²SCAN quasiparticle energies with their ground state, 4 runs (6 atoms): from 10 s (3 k-points, 584 bands, 100 eV screening cutoff) to 38 s (25 k-points, 584 bands, 100 eV screening cutoff) on 4 vCPUs (Intel Xeon), summing to 1.9 min.", "G₀W₀@r²SCAN quasiparticle energies with their ground state, 2 runs (6 atoms): 40 s (3 k-points, 2,338 bands, 260 eV screening cutoff) and 47 s (72 k-points, 584 bands, 100 eV screening cutoff) on 16 vCPUs (Intel Xeon).", "r²SCAN+rVV10 single point with band energies (6 atoms, 120 k-points, bands at 26 k-points): 11 s on 4 vCPUs (AMD EPYC).", "r²SCAN single point, 2 runs (6 atoms): 6 s (36 k-points) and 29 s (200 k-points) on 4 vCPUs.", "r²SCAN single point with band energies (6 atoms, 120 k-points, bands at 168 k-points): 10 s on 16 vCPUs (AMD EPYC).", "r²SCAN single point with band energies (6 atoms, 120 k-points, bands at 35 k-points): 13 s on 4 vCPUs (AMD EPYC).", "r²SCAN+SOC single point with band energies (6 atoms, 80 k-points, with a search for the band edges over many further k-points): 15 s on 16 vCPUs (Intel Xeon).", "Together these used 41 vCPU-minutes."]}}